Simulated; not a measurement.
{"formula": "KCaP3O9", "space_group": "Pnma", "property": "electric field gradients and quadrupole couplings", "method": {"name": "r²SCAN", "program": "dft", "known_error": "In our tests on 74 crystals, 83 quadrupole couplings of various elements lay typically 10% from the measured ones, and within 25% four times in five, though small ones can be far off."}, "notes": ["The gradients are for atoms at rest. Vzz is the tensor's principal value of largest size. A coupling is the size of eQVzz/h, for the isotope's tabulated quadrupole moment Q (Stone, IAEA, INDC(NDS)-0833, 2021). A site's number counts its element's sites in the structure's order.", "The remaining notes are on the crystal's structure and ground state.", "The gap in r²SCAN is typically 20 to 30% too narrow, by our tests."], "caution": "Some of these results are doubtful; see the notes after them.", "structure": {"cell": {"a": 9.668, "b": 7.599, "c": 12.377}, "sites": [["K", "4c", 0.0805, 0.25, 0.0812], ["Ca", "4c", 0.4791, 0.25, 0.7168], ["P", "4c", 0.1979, 0.25, 0.5364], ["P", "8d", 0.2476, 0.5543, 0.8473], ["O", "4c", 0.0942, 0.25, 0.6235], ["O", "4c", 0.3054, 0.25, 0.3164], ["O", "4c", 0.3493, 0.25, 0.5597], ["O", "8d", 0.121, 0.049, 0.8738], ["O", "8d", 0.1564, 0.5077, 0.2618], ["O", "8d", 0.1652, 0.0874, 0.456]], "relaxed_in": "r²SCAN", "starting_structure": "a calculated one from the Materials Cloud three-dimensional crystals database, as copied in the data set Massive Atomic Diversity"}, "values": {"sites": {"K": {"Vzz_1e21_V_per_m2": -0.89, "asymmetry": 0.88, "Vzz_axis": "at 36° to its shortest bond (to O)", "isotope": "39K", "quadrupole_coupling_size_MHz": 1.29, "highest_NQR_line_MHz": 0.724}, "Ca": {"Vzz_1e21_V_per_m2": 1.09, "asymmetry": 0.75, "isotope": "43Ca", "quadrupole_coupling_size_MHz": 1.07, "highest_NQR_line_MHz": 0.216}, "P1": {"Vzz_1e21_V_per_m2": -7.88, "asymmetry": 0.64}, "P2": {"Vzz_1e21_V_per_m2": -7.65, "asymmetry": 0.82}, "O1": {"Vzz_1e21_V_per_m2": 8.17, "asymmetry": 0.14, "isotope": "17O", "quadrupole_coupling_size_MHz": 5.06, "highest_NQR_line_MHz": 1.51}, "O2": {"Vzz_1e21_V_per_m2": 13.2, "asymmetry": 0.48, "isotope": "17O", "quadrupole_coupling_size_MHz": 8.15, "highest_NQR_line_MHz": 2.35}, "O3": {"Vzz_1e21_V_per_m2": 8.15, "asymmetry": 0.03, "isotope": "17O", "quadrupole_coupling_size_MHz": 5.05, "highest_NQR_line_MHz": 1.51}, "O4": {"Vzz_1e21_V_per_m2": 8.12, "asymmetry": 0.12, "isotope": "17O", "quadrupole_coupling_size_MHz": 5.02, "highest_NQR_line_MHz": 1.5}, "O5": {"Vzz_1e21_V_per_m2": 7.98, "asymmetry": 0.24, "isotope": "17O", "quadrupole_coupling_size_MHz": 4.94, "highest_NQR_line_MHz": 1.47}, "O6": {"Vzz_1e21_V_per_m2": 12.4, "asymmetry": 0.64, "isotope": "17O", "quadrupole_coupling_size_MHz": 7.69, "highest_NQR_line_MHz": 2.16}}}, "ground_state": {"method": "r²SCAN", "program": "dft", "energy_above_hull_meV_per_atom": 6, "magnetic_order": "none"}, "notes_on_the_results": {"notes": ["Where the asymmetry is near 1, Vzz's sign and axis say little.", "The remaining notes are on the crystal's structure and ground state.", "Another structure of this formula, a measured one (COD 2203237) in space group P-6c2, lies 5 meV per atom below the crystal."]}, "run_times": {"this_property": ["r²SCAN single point with electric field gradients (56 atoms, 54 k-points): 21 s on 16 vCPUs (AMD EPYC)."]}}